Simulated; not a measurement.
{"formula": "Pd15ZnBi4", "space_group": "P4/mmm", "property": "Bader charges", "method": {"name": "r²SCAN, with Bader's analysis of the density", "program": "our DFT code", "known_error": "In our tests on over 100 crystals, our DFT code's and VASP's mean charges of an element differed by 0.01 e in the median, and by about 0.3 e at most, in perchlorates, where our DFT code's match a calculation with all the electrons."}, "notes": ["Sites are numbered by element in the order of the structure's list, and are given only where an element's atoms differ by 0.05 e or more.", "A Bader charge is not an oxidation state: in a salt it's usually smaller, and in an alloy it also counts how the atoms share the space.", "Our own script averages the atoms' charges, and gives any maximum of the density on a bond between two like atoms of a non-metal or metalloid to those atoms.", "Electrons between the atoms, as in an electride, count as an atom's unless the density has a maximum there.", "The values leave out spin–orbit coupling."], "structure": {"cell": {"a": 4.081, "c": 20.042}, "sites": [["Pd", "1a", 0, 0, 0], ["Pd", "2e", 0, 0.5, 0.5], ["Pd", "2g", 0, 0, 0.1968], ["Pd", "2g", 0, 0, 0.3986], ["Pd", "4i", 0, 0.5, 0.0904], ["Pd", "4i", 0, 0.5, 0.2958], ["Zn", "1c", 0.5, 0.5, 0], ["Bi", "2h", 0.5, 0.5, 0.187], ["Bi", "2h", 0.5, 0.5, 0.3962]], "relaxed_in": "r²SCAN", "starting_structure": "a calculated one from the Alexandria database"}, "values": {"mean_charges_e": {"Pd": -0.22, "Zn": 0.53, "Bi": 0.69}, "charges_of_unlike_sites_e": {"Pd1": -0.18, "Pd2": -0.21, "Pd3": -0.23, "Pd4": -0.22, "Pd5": -0.23, "Pd6": -0.21}, "mean_basin_volumes_Å3": {"Pd": 16.5, "Zn": 11.7, "Bi": 18.6}}, "ground_state": {"method": "r²SCAN", "program": "our DFT code", "energy_above_hull_meV_per_atom": 10, "magnetic_order": "none"}, "run_times": {"this_property": ["Our DFT code, r²SCAN single point with Bader charges (20 atoms, 676 k-points): 27 s on 16 vCPUs (AMD EPYC)."]}}